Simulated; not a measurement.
{"formula": "HfFeRuSn", "space_group": "F-43m", "property": "relaxed structure and formation energy", "method": {"name": "r²SCAN", "program": "dft", "known_error": "On alloys and other crystals with few anions or none in our tests, it missed measured formation enthalpies by 0.05 eV per atom and volumes by 1.5% on average. Its competing phases and elements may have used one too. Put on one zero, their energies agreed within 0.13 meV per atom in nine of ten, but about one magnetic run in fifty ended in another state."}, "notes": ["A learned potential took the relaxation's first steps, and DFT finished it. No distortion of lower symmetry was looked for, except any that an order of spins or orbitals brings, so the crystal may be unstable against one.", "The values with spin–orbit coupling rest on a further run, with no atom moved and the spins started along c. All the others leave it out.", "The hull is built from a list of measured and predicted phases of these elements, in the same method. Most of those were relaxed by a learned potential and then loosely by DFT, which in a few left the potential's cell as it was.", "In our tests the cohesive energies of 22 transition metals missed by 0.4 eV per atom on average, and a compound carries its elements' errors in proportion.", "Our list of phases has no other structure of this formula, so none was compared.", "r²SCAN puts the magnetic metals Cr, Fe and Co too low in energy beside many of their compounds, so one that has been made can seem unstable, most of all where that element is among its competing phases. In our tests, the formation energies of CoSb, Co₂P, Zr₂Co, HfCo₂, FeGe, FeSi and Cr₃Si lay about 0.1 to 0.2 eV per atom above measured ones, but those of Pt's alloys with Cr or Fe (CrPt₃, FePt, FePt₃ and Fe₃Pt) lay about as far below. r²SCAN puts grey tin, the reference for Sn, about 0.1 eV per atom too far below white tin, the metal (against the real difference in Mehl et al., arXiv:2010.07168). So a metal's formation energy can be about 0.1 eV too high for each Sn atom, as our fit to measured intermetallics also finds, with a wide scatter. That changes its energy above the hull only where elemental Sn is a competing phase.", "Its gap is called direct or indirect in the zone of the magnetic cell, which is twice as large as the crystal's primitive cell and folds its bands.", "r²SCAN can choose the wrong magnetic order, or give one to a crystal that really has none."], "caution": "Some of these results are doubtful; see the notes after them.", "values": {"formation_energy_eV_per_atom": -0.341, "energy_above_hull_meV_per_atom": 101, "cohesive_energy_eV_per_atom": 5.49, "band_gap_eV": 0.08, "gap_is_direct": false, "least_direct_gap_eV": 0.15, "density_g_per_cm3": 11.96, "volume_Å3_per_atom": 15.76, "magnetic_order": "antiferromagnetic", "kind_of_order_is_decided_in_this_method": true, "net_moment_μB_per_formula_unit": 0.0, "formation_energy_with_spin_orbit_eV_per_atom": -0.343, "band_gap_with_spin_orbit_eV": 0.0, "dimensions_of_bonding": 3, "is_polar": false, "nearest_neighbours_Å": {"Fe–Sn": 2.74, "Hf–Fe": 2.74, "Hf–Ru": 2.74}, "neighbours": {"Hf": "4 Fe at 2.74 Å, 4 Ru at 2.74 Å and 6 Sn at 3.16 Å", "Fe": "4 Sn at 2.74 Å, 4 Hf at 2.74 Å and 6 Ru at 3.16 Å", "Ru": "4 Hf at 2.74 Å, 4 Sn at 2.74 Å and 6 Fe at 3.16 Å", "Sn": "4 Fe at 2.74 Å, 4 Ru at 2.74 Å and 6 Hf at 3.16 Å"}, "lowest_mixture_of_other_formulas": [{"formula": "Ru2HfSn", "space_group": "Fm-3m", "share_of_atoms": 0.5, "formation_energy_eV_per_atom": -0.683, "structure_is_from": "the Materials Project"}, {"formula": "Hf3Fe8Sn", "space_group": "R3m", "share_of_atoms": 0.375, "formation_energy_eV_per_atom": -0.201, "structure_is_from": "Alexandria"}, {"formula": "HfSn2", "space_group": "P6_222", "share_of_atoms": 0.094, "formation_energy_eV_per_atom": -0.264, "structure_is_from": "the Materials Project"}, {"formula": "Sn", "share_of_atoms": 0.031}], "energy_above_that_mixture_meV_per_atom": 101}, "structure": {"cell": {"a": 6.318}, "sites": [["Hf", "4a", 0, 0, 0], ["Fe", "4c", 0.25, 0.25, 0.25], ["Ru", "4d", 0.75, 0.75, 0.75], ["Sn", "4b", 0.5, 0.5, 0.5]], "relaxed_in": "r²SCAN", "before_relaxation": {"source": "a calculated one from the Open Quantum Materials Database", "space_group": "F-43m", "cell": {"a": 6.334}, "sites": [["Hf", "4a", 0, 0, 0], ["Fe", "4c", 0.25, 0.25, 0.25], ["Ru", "4d", 0.75, 0.75, 0.75], ["Sn", "4b", 0.5, 0.5, 0.5]]}}, "notes_on_the_results": {"notes": ["The formation energy is relative to hcp Hf, ferromagnetic bcc Fe, hcp Ru and grey Sn.", "With spin–orbit coupling any gap is at most 0.05 eV.", "Calculated moments can open a gap as narrow as this crystal's in one that is really a metal, as r²SCAN's do in TaSe₂, though a real gap may also be wider."]}, "run_times": {"relaxation_and_ground_state": ["The learned potential PET-OMat, first guess at the structure, which DFT may not use (4 atoms): 8 s on 4 vCPUs (Intel Xeon).", "r²SCAN single point, 8 runs: from 5 s (4 atoms, 864 k-points) to 36 s (8 atoms, 256 k-points, spin-polarised, light settings) on 4 vCPUs (AMD EPYC), summing to 92 s.", "r²SCAN single point (8 atoms, 864 k-points, spin-polarised): 19 s on 16 vCPUs (AMD EPYC).", "r²SCAN relaxation, 4 runs (4 atoms): from 8 s (7×7×7 k-mesh, 4 steps) to 24 s (8×8×8 k-mesh, spin-polarised, 6 steps) on 4 vCPUs (AMD EPYC), summing to 62 s.", "r²SCAN relaxation (8 atoms, 256 k-points, spin-polarised, 6 steps): 15 s on 16 vCPUs (AMD EPYC).", "r²SCAN single point, 3 runs (spin-polarised, light settings): from 13 s (4 atoms, 432 k-points) to 48 s (8 atoms, 216 k-points) on 4 vCPUs (AMD EPYC), summing to 75 s.", "r²SCAN relaxation, 2 runs (8 atoms, 256 k-points, spin-polarised, 8 steps): 2.3 to 4.3 min each on 16 vCPUs (AMD EPYC).", "r²SCAN relaxation, with its SCF unconverged (8 atoms, 256 k-points, spin-polarised, 1 step): 79 s on 16 vCPUs (AMD EPYC).", "r²SCAN single point with band energies, 3 runs (8 atoms, 864 k-points, spin-polarised): from 15 s (bands at 3 k-points) to 32 s (bands at 180 k-points) on 16 vCPUs (AMD EPYC), summing to 64 s.", "r²SCAN single point with band energies (8 atoms, 256 k-points, bands at 11 k-points, spin-polarised): 30 s on 4 vCPUs (AMD EPYC).", "r²SCAN+SOC single point with band energies (8 atoms, 256 k-points, bands at 11 k-points): 2.4 min on 16 vCPUs (AMD EPYC).", "Together these used 3.5 vCPU-hours."]}}